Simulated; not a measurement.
{"formula": "BiIn3S6", "space_group": "P2_1/m", "property": "band gap under pressure", "method": {"name": "r²SCAN+rVV10, from cells of slightly less and more volume with the shape and atoms relaxed, at 0 K", "program": "dft", "known_error": "In our tests of r²SCAN on nine mostly stiff crystals without moments, the gap's dE/d ln V was on average 1.0 eV from the measured one and its dE/dP 7 meV per GPa, though a soft crystal's error per GPa can be many times that."}, "notes": ["The slopes leave out spin–orbit coupling, which can change them.", "The remaining notes are on the crystal's structure and ground state.", "Without spin–orbit coupling, the gap in r²SCAN+rVV10 of a compound of Pb, Bi or Po can be far wider than the real one, as it is in PbTe and Bi₂Te₃.", "With spin–orbit coupling a gap in r²SCAN+rVV10 is usually too narrow, so it needn't be nearer the real one than the gap without."], "values": {"gap_slope_with_pressure_meV_per_GPa": null, "gap_slope_with_log_volume_eV": null, "least_direct_gap_slope_with_log_volume_eV": 1.52, "hydrostatic_bulk_modulus_GPa": 31.9}, "structure": {"cell": {"a": 10.711, "b": 3.869, "c": 12.47, "beta": 116.81}, "sites": [["Bi", "2e", 0.1004, 0.25, 0.4104], ["In", "2e", 0.2775, 0.25, 0.7884], ["In", "2e", 0.4703, 0.25, 0.3624], ["In", "2e", 0.8807, 0.25, 0.0341], ["S", "2e", 0.0267, 0.25, 0.763], ["S", "2e", 0.1518, 0.25, 0.1072], ["S", "2e", 0.4869, 0.25, 0.7484], ["S", "2e", 0.6606, 0.25, 0.5795], ["S", "2e", 0.664, 0.25, 0.0651], ["S", "2e", 0.8494, 0.25, 0.4053]], "relaxed_in": "r²SCAN+rVV10", "starting_structure": "a calculated one from the Alexandria database"}, "ground_state": {"method": "r²SCAN+rVV10", "program": "dft", "energy_above_hull_meV_per_atom": 25, "band_gap_eV": 1.88, "band_gap_with_spin_orbit_eV": 1.56, "magnetic_order": "none"}, "notes_on_the_results": {"notes": ["With 2% less and more volume (steps of 0.02 in ln V), and the shape and atoms relaxed, the pressure changes by +0.70 and −0.57 GPa, which is a bulk modulus of 31.9 GPa. Each 1% of volume changes a by 0.20%, b by 0.13% and c by 0.32%, and the angles too.", "The r²SCAN+rVV10 gap changes by −72 meV when squeezed and by +40 meV when stretched. Those make no single slope, as the bottom of the conduction bands moves to another k-point when squeezed. The squeezed side alone gives a dE/d ln V of 3.60 eV and the stretched side 2.02, and neither counts as a result.", "The least direct gap changes by −30 meV when squeezed and by +31 meV when stretched, so its dE/d ln V is 1.52 eV and its dE/dP is −47.8 meV per GPa."]}, "run_times": {"this_property": ["r²SCAN+rVV10 relaxation in a fixed cell, 7 runs (20 atoms, 84 k-points): from 21 s (4 steps) to 51 s (7 steps) on 16 vCPUs (AMD EPYC), summing to 4.2 min.", "r²SCAN+rVV10 single point with band energies, 3 runs (20 atoms, bands at 36 k-points): from 7 s to 10 s (both of those: 18 k-points) on 16 vCPUs (AMD EPYC), summing to 25 s.", "Together these used 74 vCPU-minutes."]}}